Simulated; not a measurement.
{"formula": "GdTl", "space_group": "P4/mmm", "property": "plasma frequency and Fermi velocity", "method": {"name": "r²SCAN", "program": "The DFT code and BoltzTraP2 26.3.1", "known_error": "In our tests on 28 metals, its plasma frequencies missed the measured ones by 13% in the median and were mostly too high, most of all in the magnets Fe and FeSn, at 1.7 and 2.6 times the measured."}, "notes": ["BoltzTraP2 interpolated the bands from 7668 irreducible k-points. The sums over the Fermi surface are at 300 K, without spin–orbit coupling. The plasma frequency is Drude's, unscreened. All electrons are taken to have one mean free path λ, which isn't calculated. Correlations that make electrons heavier are left out.", "These are the figures of the magnetic order that is given, and can change much with that order.", "The remaining notes are on the crystal's structure and ground state.", "r²SCAN can choose the wrong magnetic order in a metal."], "caution": "The crystal's structure or ground state is in some doubt; see the notes after the results.", "structure": {"cell": {"a": 3.482, "c": 4.523}, "sites": [["Gd", "1a", 0, 0, 0], ["Tl", "1d", 0.5, 0.5, 0.5]], "relaxed_in": "r²SCAN", "starting_structure": "a calculated one from the Materials Project"}, "values": {"plasma_frequency_eV": 4.06, "rms_fermi_velocity_1e5_m_per_s": 5.25, "resistivity_times_mean_free_path_1e-16_ohm_m2": 18.2, "lowest_plasma_frequency_eV": 2.01, "highest_plasma_frequency_eV": 4.76, "resistivity_times_mean_free_path_along_best_axis_1e-16_ohm_m2": 13.4, "resistivity_times_mean_free_path_along_worst_axis_1e-16_ohm_m2": 65.1}, "ground_state": {"method": "r²SCAN", "program": "dft", "energy_above_hull_meV_per_atom": 0, "magnetic_order": "antiferromagnetic"}, "notes_on_the_results": {"notes": ["The plasma frequency is 4.76 eV in the ab plane and 2.01 along c, with a root mean square of 4.06. On their own k-mesh, these sums have 0.63 states per eV and atom at the Fermi level.", "The resistivity times λ is 13.4 × 10⁻¹⁶ Ω m² in the ab plane and 65.1 along c, with a harmonic mean of 18.2.", "The remaining notes are on the crystal's structure and ground state.", "The crystal's relaxation began in space group Pm-3m with 2 atoms in the primitive cell, and didn't keep that symmetry.", "Learned potentials relaxed some other structures of this formula and put them higher, and DFT didn't calculate them, so one may still be lower."]}, "run_times": {"this_property": ["r²SCAN single point with band energies, 19 runs (4 atoms, 1,960 k-points, spin-polarised): from 11 s (bands at 192 k-points) to 31 s (bands at 1,155 k-points) on 16 vCPUs (AMD EPYC), summing to 6.1 min.", "BoltzTraP2, band interpolation and Boltzmann transport, 5 runs (4 atoms, 10 bands): from 20 s (84 irreducible k-points) to 99 s (2,842 irreducible k-points) on 4 vCPUs (AMD EPYC), summing to 3.2 min.", "BoltzTraP2, band interpolation and Boltzmann transport (4 atoms, 10 bands, 7,668 irreducible k-points): 4.1 min on 32 vCPUs (Intel Xeon).", "Together these used 4.0 vCPU-hours."]}}